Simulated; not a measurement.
{"formula": "Cd3GeCl8", "space_group": "R-3m", "property": "one free layer's structure and bands, and the energy to peel it off the crystal", "method": {"name": "r²SCAN+rVV10, with HSE06 for the gap that is marked so", "program": "dft", "known_error": "In our tests its exfoliation energies lay within the wide scatter of measurements for three crystals and 35% under the one measurement for a fourth, the gaps of 11 monolayers were on average a fifth narrower than tunnelling spectra give on a substrate (which itself narrows them), and the ionisation energies of three dichalcogenides were within 0.15 eV of the usual values on a substrate, so that with the narrow gaps their affinities came out 0.4 to 0.6 eV too large, while wide-gap BN's ionisation energy was 1.5 eV too small. Those tests were all without HSE06."}, "notes": ["The layer's values leave out spin–orbit coupling.", "The shortest contact between the crystal's layers is Cl–Cl.", "The layer was relaxed with about 14 Å of vacuum between its images, keeping its symmetry, and wasn't tested for distortions or unstable vibrations. Its cell is converged to about 0.3% by its stress, with any steps made between relaxations in fixed cells.", "The space group and the ground state are the bulk crystal's, as are the sizes of the errors in the later notes, though their warnings about the method hold for the layer too.", "The remaining notes are on the crystal's structure and ground state.", "The gap of a halide in r²SCAN+rVV10 is typically 25 to 35% too narrow, by our tests."], "caution": "Some of these results are doubtful; see the notes after them.", "values": {"exfoliation_energy_meV_per_Å2": 12.0, "exfoliation_energy_meV_per_atom": 51, "layer_band_gap_eV": 3.6, "layer_gap_is_direct": false, "layer_least_direct_gap_eV": 4.07, "layer_valence_top_at": "K", "layer_conduction_bottom_at": "Γ", "layer_band_gap_hse06_eV": 4.22, "layer_ionisation_energy_eV": 7.12, "layer_electron_affinity_eV": 3.53, "layer_magnetic_order": "none", "layer_thickness_between_outermost_nuclei_Å": 2.92, "layer_strain_when_freed_percent": -0.3, "layer_spacing_in_the_crystal_Å": 5.82, "shortest_contact_between_layers_Å": 3.66}, "structure": {"free_layer": {"layer_group_in_its_standard_setting": "p-3m1", "cell": {"a": 7.675, "b": 7.675, "gamma": 120.0}, "columns": ["element", "x", "y", "height_Å"], "atoms": [["Cd", 0.0, 0.5, 0.0], ["Cd", 0.5, 0.0, 0.0], ["Cd", 0.5, 0.5, 0.0], ["Ge", 0.0, 0.0, 0.0], ["Cl", 0.1689, 0.3378, -1.459], ["Cl", 0.1689, 0.8311, -1.459], ["Cl", 0.6622, 0.8311, -1.459], ["Cl", 0.6667, 0.3333, -1.438], ["Cl", 0.3333, 0.6667, 1.438], ["Cl", 0.3378, 0.1689, 1.459], ["Cl", 0.8311, 0.1689, 1.459], ["Cl", 0.8311, 0.6622, 1.459]], "relaxed_in": "r²SCAN+rVV10"}, "bulk_crystal": {"cell": {"a": 7.699, "c": 17.469}, "sites": [["Cd", "9d", 0.5, 0, 0.5], ["Ge", "3b", 0, 0, 0.5], ["Cl", "6c", 0, 0, 0.2485], ["Cl", "18h", 0.1644, 0.8356, 0.0839]], "relaxed_in": "r²SCAN+rVV10", "starting_structure": "a calculated one from the Alexandria database"}}, "ground_state": {"method": "r²SCAN+rVV10", "program": "dft", "energy_above_hull_meV_per_atom": 27, "magnetic_order": "none"}, "notes_on_the_results": {"notes": ["Where the edges lie is less sure than the gap, since other valleys may come close.", "In HSE06, by the DFT code, at the same positions and without spin–orbit coupling, the layer's gap is 4.22 eV, indirect by 0.50 eV. The crystal's gap in HSE06 is 3.81 eV."]}, "run_times": {"this_property": ["r²SCAN+rVV10 single point, 8 runs (12 atoms): from 7 s (9 k-points, cell with vacuum) to 24 s (45 k-points) on 4 vCPUs, summing to 2.0 min.", "r²SCAN+rVV10 relaxation in a fixed cell, 3 runs (12 atoms, 9 k-points, cell with vacuum): from 22 s (3 steps) to 24 s (4 steps) on 4 vCPUs (Intel Xeon), summing to 68 s.", "r²SCAN+rVV10 single point with band energies (12 atoms, 9 k-points, bands at 15 k-points, cell with vacuum): 13 s on 16 vCPUs (Intel Xeon).", "r²SCAN+rVV10 single point with band energies (12 atoms, 9 k-points, bands at 9 k-points, cell with vacuum): 38 s on 4 vCPUs (Intel Xeon).", "HSE06 single point with band energies, 2 runs (12 atoms): 18 s (9 k-points, bands at 3 k-points, cell with vacuum) and 32 s (3×3×3 k-mesh, bands at 4 k-points) on 16 vCPUs.", "Together these used 32 vCPU-minutes."]}}